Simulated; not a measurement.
{"guest": "S", "face": "Rh(100)", "about": "S on the face and between the atoms under it. That bears on whether it gathers at the face of a growing film of Rh, or is buried in it.", "coverage": "1 S atom in the cell, or 1.7 on each nm²", "method": "Plane-wave PAW DFT in VASP 6.6.1, with its usual datasets at 450 eV. rev-vdW-DF2 made the structures, from the proposals of the learned potential PET-MAD. RPBE, BEEF-vdW and r²SCAN+rVV10 are single points on those, with all lengths scaled to each one's own lattice. The face is an ideal one, in a small cell with no other defect, and energies are electronic unless they say otherwise. The slab is Rh48, 9.4 Å thick with its lowest 16 atoms held, in a cell of 0.58 nm² by 23 Å. Its k-mesh is 3×3 for structures and 5×5 for energies, which are extrapolated from a Gaussian smearing of 0.2 eV, and have a dipole correction. The slab's runs have no spin, and each state was tested for a magnet from one start in rev-vdW-DF2. Against rev-vdW-DF2's, lengths are +1.2% in RPBE, +1.2% in BEEF-vdW, -0.3% in r²SCAN+rVV10. A depth is measured from the surface that a ball of radius 4 Å traces as it rolls over the film's nuclei. An atom is on the face where that is negative, shallow down to 2.15 Å, and deep from there to 4.3 Å.", "search": "PET-MAD relaxed 38 starts of the atom, on the face and under it, and found 5 minima that leave the other atoms on their sites. DFT relaxed the lowest few of each zone, and also started in up to three shallow holes where PET-MAD has no minimum. A zone's state is the lowest that ended there. Any structure in which whole planes of the film had slid was set aside, even if lower, since these values are for the unfaulted film. PET-MAD then tried 7 bands between near minima, and 48 pushes of the atom. A top is the highest saddle that DFT converged on the lowest route that was found between two states, and was followed down on both sides. A route may begin at any site on the face whose depth is less than −0.8 Å, since moves along the face are taken to be easier. A lower state or route may exist, and a hop this near the face needn't have the bulk's barrier. Last, as a test, each buried state with a film atom over 0.6 Å off its clean site was shaken at random, by about 0.08 Å an atom, and relaxed again. One such shake can miss an unstable state.", "known_errors": ["Our check against measurements, mostly quoted ones, had only lone atoms in pure metals, with no halogen and only two on a lattice site. It added the interstitials' zero-point energies. For the deepest H's energy against the enthalpy of solution in the bulk, in 14 cases (H), rev-vdW-DF2 was off by a mean 0.11 eV (24% of their mean size), and by 21% in the changes between them, which met our mark. The first figure is 42% in RPBE, 52% in BEEF-vdW and 23% in r²SCAN+rVV10. For the face's state against the deepest, beside the enthalpy of segregation, in 15 cases (C, S, Si and H), rev-vdW-DF2 was off by a mean 0.29 eV (23% of their mean size), and by 56% in the changes between them, which missed our mark. The first figure is 25% in RPBE, 25% in BEEF-vdW and 30% in r²SCAN+rVV10. Those on a lattice site were off by 0.70 eV (50%) and 0.75 eV (79%), against measurements that we had marked beforehand as weak.", "For the barriers against measured ones, most of which are of diffusion in the bulk and were set beside the inner hop's, in 15 cases (C, H, N and O), rev-vdW-DF2 was off by a mean 0.24 eV (18% of their mean size), and by 34% in the changes between them, which missed our mark. The first figure is 17% in RPBE, 19% in BEEF-vdW and 19% in r²SCAN+rVV10.", "In random samples, the differences between a case's states and tops moved by a mean 0.01 eV (1% of their mean size) and at most 0.10 eV, in 174 cases, with two more k-points each way in rev-vdW-DF2. Lone atoms' formation energies then moved by a mean 0.01 eV (1% of their mean size) and at most 0.14 eV, in 171 cases. The Bader charges' grid wasn't tested.", "Our DFT code, a second code with its own datasets, differed on the energies between states and tops by a mean 0.02 eV (1% of their mean size) and at most 0.14 eV, in 122 cases, and in r²SCAN+rVV10 by a mean 0.02 eV (1% of their mean size) and at most 0.15 eV, in 122 cases. It didn't repeat the formation energies.", "On lattice sites, a larger slab moved those differences in rev-vdW-DF2 by a mean 0.11 eV (13% of their mean size) and at most 0.53 eV, in 18 cases, and the formation energies by a mean 0.09 eV (5% of their mean size) and at most 0.59 eV, in 20 cases.", "Between the atoms, a larger slab moved those differences in rev-vdW-DF2 by a mean 0.08 eV (4% of their mean size) and at most 0.37 eV, in 9 cases, and the formation energies by a mean 0.05 eV (4% of their mean size) and at most 0.20 eV, in 9 cases.", "With three times the starts, on the same potential, 1 of 119 states and 1 of 15 tops were new or over 0.05 eV lower."], "states": {"on the face": {"formation_energy_eV": {"from": "H2S less H2, in the gas", "rev-vdW-DF2": -2.94, "RPBE": -2.35, "BEEF-vdW": -2.57, "r²SCAN+rVV10": -3.08, "range": "0.73 eV, 27% of their mean size", "signs": "agree"}, "in_rev-vdW-DF2": {"depth_Å": -1.77, "height_over_the_clean_face's_outermost_atoms_Å": 1.37, "nearest_neighbours_Å": {"Rh": [2.34, 2.34, 2.34, 2.34]}, "bader_charge_e": -0.29, "largest_move_of_a_film_atom_Å": 0.06, "strain_energy_of_the_film_without_its_guests_on_the_structures_mesh_eV": 0.08, "wavenumbers_cm-1": "228 228 272", "it_and_its_neighbours_Å": "S 0.00 0.00 1.37; Rh 0.00 -1.93 0.05; Rh 0.00 1.93 0.05; Rh 1.93 0.00 0.05; Rh -1.93 0.00 0.05"}}, "shallow": "No minimum was found that leaves the other atoms on their sites. DFT's starts there ended 2 on the face.", "deep": {"formation_energy_eV": {"from": "H2S less H2, in the gas", "rev-vdW-DF2": 1.64, "RPBE": 1.9, "BEEF-vdW": 1.65, "r²SCAN+rVV10": 1.59, "range": "0.31 eV, 18% of their mean size", "signs": "agree"}, "energy_over_that_on_the_face_eV": {"rev-vdW-DF2": 4.58, "RPBE": 4.24, "BEEF-vdW": 4.22, "r²SCAN+rVV10": 4.67, "range": "0.45 eV, 10% of their mean size", "signs": "agree"}, "in_rev-vdW-DF2": {"depth_Å": 2.49, "height_over_the_clean_face's_outermost_atoms_Å": -2.76, "nearest_neighbours_Å": {"Rh": [2.12, 2.22, 2.22, 2.22, 2.22]}, "bader_charge_e": -0.17, "largest_move_of_a_film_atom_Å": 1.19, "strain_energy_of_the_film_without_its_guests_on_the_structures_mesh_eV": 2.92, "wavenumbers_cm-1": "334 336 434", "it_and_its_neighbours_Å": "S 0.00 0.00 -2.76; Rh 0.00 0.01 -0.64; Rh 0.00 -2.00 -3.72; Rh 2.00 0.00 -3.72; Rh -2.00 0.00 -3.72; Rh 0.00 2.00 -3.72"}}}, "barriers": {"rates": "By transition-state theory for one atom, at kT/h over the highest in free energy of the top and the two states, with no tunnelling or count of equivalent paths. Only that atom vibrates, harmonically and as in rev-vdW-DF2, with modes under 50 cm⁻¹ raised to that. At a top it has the two modes across its own motion.", "°C": [200, 300, 400], "from the face to the deep state": {"route": "PET-MAD's route has 3 saddles, of which DFT tried the highest 2. DFT tried the tops of 2 routes.", "inward": {"barrier_eV": {"rev-vdW-DF2": 4.84, "RPBE": 4.56, "BEEF-vdW": 4.45, "r²SCAN+rVV10": 5.04, "range": "0.59 eV, 12% of their mean size"}, "rev-vdW-DF2_zero_point_change_to_the_top_eV": -0.01, "rev-vdW-DF2_prefactor_at_300_°C_per_s": "4.5e+12", "log10_rate_constant_per_s": {"rev-vdW-DF2": [-38.8, -29.8, -23.5], "RPBE": [-35.8, -27.3, -21.4], "BEEF-vdW": [-34.6, -26.3, -20.5], "r²SCAN+rVV10": [-41.0, -31.6, -25.0], "range": [6.4, 5.3, 4.5]}}, "outward": {"barrier_eV": {"rev-vdW-DF2": 0.26, "RPBE": 0.31, "BEEF-vdW": 0.22, "r²SCAN+rVV10": 0.37, "range": "0.15 eV, 52% of their mean size"}, "rev-vdW-DF2_zero_point_change_to_the_top_eV": -0.03, "rev-vdW-DF2_prefactor_at_300_°C_per_s": "1.0e+13", "log10_rate_constant_per_s": {"rev-vdW-DF2": [10.5, 11.0, 11.3], "RPBE": [10.0, 10.6, 11.0], "BEEF-vdW": [11.0, 11.4, 11.6], "r²SCAN+rVV10": [9.3, 10.0, 10.5], "range": [1.7, 1.4, 1.1]}}, "top_in_rev-vdW-DF2": {"depth_Å": 1.36, "height_over_the_clean_face's_outermost_atoms_Å": -1.59, "nearest_neighbours_Å": {"Rh": [2.24, 2.31, 2.31, 2.34, 2.49]}, "bader_charge_e": -0.21, "largest_move_of_a_film_atom_Å": 2.05, "strain_energy_of_the_film_without_its_guests_on_the_structures_mesh_eV": 3.46, "wavenumbers_cm-1": "253 304", "it_and_its_neighbours_Å": "S 0.00 0.00 -1.59; Rh 0.00 -1.38 0.17; Rh 1.91 -1.28 -1.80; Rh -1.92 -1.28 -1.80; Rh 0.00 1.91 -0.24; Rh 0.00 -1.28 -3.73"}, "minima_on_its_two_sides_in_rev-vdW-DF2": {"outer": {"is": "with one of the film's atoms moved by over 1.5 Å", "depth_Å": 0.38, "eV_against_the_top_on_the_structures_mesh": -0.46}, "inner": {"is": "with one of the film's atoms moved by over 1.5 Å", "depth_Å": 1.74, "eV_against_the_top_on_the_structures_mesh": -0.16}}}}, "run_times": ["rev-vdW-DF2 single points on a crystal at several volumes in VASP (1 atoms): 361 s on 16 vCPUs (AMD EPYC).", "RPBE single points on a crystal at several volumes in VASP (1 atoms): 28 s on 16 vCPUs (Intel Xeon).", "BEEF-vdW single points on a crystal at several volumes in VASP (1 atoms): 242 s on 16 vCPUs (Intel Xeon).", "r²SCAN+rVV10 single points on a crystal at several volumes in VASP (1 atoms): 82 s on 16 vCPUs (AMD EPYC).", "a search with the learned potential PET-MAD, 5 runs (48 to 49 atoms): 28 to 1,100 s each on 16 vCPUs (AMD EPYC, Intel Xeon).", "rev-vdW-DF2 relaxation of a slab in VASP, with the learned potential PET-MAD choosing the steps, 9 runs (48 to 49 atoms): 473 to 5,130 s each on 16 vCPUs (AMD EPYC, Intel Xeon).", "rev-vdW-DF2 single point on a slab in VASP, with Bader's charges by critic2, 5 runs (48 to 49 atoms): 715 to 1,227 s each on 16 vCPUs (AMD EPYC, Intel Xeon).", "RPBE, BEEF-vdW and r²SCAN+rVV10 single points on a slab in VASP, 4 runs (48 to 49 atoms): 3,246 to 4,822 s each on 16 vCPUs (AMD EPYC).", "rev-vdW-DF2 test for spin in VASP (48 atoms): 4,755 s on 16 vCPUs (AMD EPYC).", "rev-vdW-DF2 test for spin, force constants of a guest, and single point without it in VASP, 3 runs (49 atoms): 3,238 to 3,813 s each on 16 vCPUs (AMD EPYC, Intel Xeon).", "rev-vdW-DF2 search for a saddle in VASP, with the learned potential PET-MAD choosing the steps, 4 runs (49 atoms): 1,056 to 1,903 s each on 16 vCPUs (AMD EPYC, Intel Xeon).", "rev-vdW-DF2 relaxations from a saddle's two sides in VASP, with the learned potential PET-MAD choosing the steps (49 atoms): 3,865 s on 16 vCPUs (Intel Xeon).", "rev-vdW-DF2 band between two minima in VASP, with the learned potential PET-MAD choosing the steps (49 atoms): 16,005 s on 32 vCPUs (AMD EPYC).", "rev-vdW-DF2 relaxation of a molecule, and its single points in four functionals, in VASP, 2 runs (2 to 3 atoms): 132 to 206 s each on 16 vCPUs (AMD EPYC)."]}